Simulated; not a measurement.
{"conductor": "TiN (rock salt)", "boundary": "Σ11 (332)[1-10] symmetric tilt boundary", "disorientation_deg": 50.5, "series": ["The resistance of grain boundaries in TiN (rock salt): symmetric tilt about [1-10]", "The resistance of grain boundaries in TiN (rock salt): the misorientation of the (113) twin, on other planes through [1-10]", "The resistance of the Σ11 (332)[1-10] symmetric tilt boundary in cubic conductors"], "method": "Landauer transmission at zero bias between two semi-infinite perfect crystals, from plane-wave PAW DFT in our DFT code, in r²SCAN, PBEsol and LAK (the meta-GGA of Lebeda, Aschebrock and Kümmel), all on one structure. The junction's potential comes from a slab of 428 atoms, with about 15 Å or more of each crystal, k-points that span 57 Å or more, Fermi–Dirac occupations at 300 K and no search for lower electronic states. Each crystal's potential comes from a bulk run of its own. The plane waves fade out smoothly around 510 eV in r²SCAN, 480 eV in PBEsol and 570 eV in LAK. The conductance per area, G, is averaged over the electrons' energies at 300 K, with the atoms at rest, and is summed over 202 inequivalent k-points in r²SCAN, on a fixed mesh of 20×20. With G₁ and G₂ the perfect crystals' ballistic conductances, the specific resistance is 1/G − (1/G₁ + 1/G₂)/2, a formula that takes the arriving electrons' directions to be randomised. 1 fΩ m² is 10⁻¹⁵ Ω m². In r²SCAN, PBEsol and LAK we left out the program's second self-consistent run, at 300 K and on refined k-points.", "structure_found_by": "The clean boundary is flat, ordered and at 0 K. 2,663 trials on interatomic potentials, ranked by the learned potential PET-MAD, proposed its forms, at the crystal's own composition. r²SCAN relaxed the best in a periodic bicrystal, whose boundaries are about 13 Å apart, and this is the lowest that ended soundly, or the simplest that ties with it. It was then set between two perfect crystals at r²SCAN's lattice, which were held at the offset of that bicrystal's grains, and r²SCAN relaxed the 19 Å between them again, in a slab with about 7 Å or more of each.", "tests": "On 15 ordered grain boundaries in 11 conductors, 25 Å of each crystal in the slab changed the resistance by at most 0.5%. Relaxing a region about 10 Å thicker around each of those boundaries changed its resistance by at most 2%. As a second code, SIESTA with TBtrans repeated 200 of our smaller ordered boundaries in PBEsol, on the same structures and by the same formula. Of those, 95 had a guest, and 183 were drawn at random. It gave no result on 2 more. Our DFT code's whole resistance differed from SIESTA's by a median 1.3%, and by at most 20%.", "lab_check": "We found no usable measurement of the resistance of a boundary or fault in such a compound. On elemental metals' clean boundaries this method missed its lab check, as in earlier studies, since real polycrystals resisted up to several times as much.", "doubts": ["Some of these results are doubtful; see the notes after them."], "results": {"r²SCAN": {"specific_resistance_fOhm_m2": 1.12, "conductance_per_fOhm_m2": 0.5322, "perfect_crystal's_ballistic_conductance_per_fOhm_m2": 1.31, "percent_of_channels_reflected": 59.4, "change_in_the_resistance_on_every_other_k_point_percent": -0.5}, "PBEsol": {"specific_resistance_fOhm_m2": 1.11, "conductance_per_fOhm_m2": 0.5351, "perfect_crystal's_ballistic_conductance_per_fOhm_m2": 1.31, "percent_of_channels_reflected": 59.2, "change_in_the_resistance_on_every_other_k_point_percent": -0.6}, "LAK": {"specific_resistance_fOhm_m2": 1.11, "conductance_per_fOhm_m2": 0.5345, "perfect_crystal's_ballistic_conductance_per_fOhm_m2": 1.31, "percent_of_channels_reflected": 59.3, "change_in_the_resistance_on_every_other_k_point_percent": -0.4}}, "range_across_methods_as_percent_of_their_mean": 1.0, "resistivity_that_one_such_boundary_across_a_line_every_10_nm_would_add_uOhm_cm": {"r²SCAN": 11.2, "PBEsol": 11.1, "LAK": 11.1}, "copper_calculated_likewise": {"boundary": "Σ5 (210)[001] symmetric tilt boundary", "specific_resistance_fOhm_m2": {"r²SCAN": 0.142, "PBEsol": 0.14, "LAK": 0.146}, "this_boundary's_over_that": {"r²SCAN": 7.9, "PBEsol": 7.9, "LAK": 7.6}}, "the_boundary": {"about": "In r²SCAN, for the clean boundary in the periodic bicrystal. A bond joins unlike atoms within 2.64 Å. An atom is disturbed if its neighbours lie, as a root mean square, over a tenth of the shortest bond from their places in either grain.", "lattice_constants_A": [4.232, 4.232, 4.232], "energy_J_m2": 2.305, "excess_volume_A3_per_A2": 0.46, "repeat's_area_A2": 84.0, "the_boundary's_plane_is": "no mirror or glide plane", "disturbed_atoms_per_nm2": 54.8, "net_bonds_missing_per_nm2": 14.3, "shortest_distances_A": {"bicrystal": {"N–N": 2.5, "N–Ti": 1.96, "Ti–Ti": 2.56}, "bulk": {"N–N": 2.99, "N–Ti": 2.12, "Ti–Ti": 2.99}}}, "its_electrons": {"method": "r²SCAN", "percent_reflected_at_0.15_eV_below_the_Fermi_level_at_it_and_0.15_eV_above": [59, 59, 59], "least_and_most_Bader_charge_e": {"between_the_crystals": {"N": [-1.9, -1.63], "Ti": [1.37, 1.89]}, "in_the_lower_crystal": {"N": -1.83, "Ti": 1.83}}}, "structure": {"repeat_in_the_plane_A": [[5.9852, 0.0, 0.0], [2.9926, 14.0366, 0.0]], "lower_crystal": {"fills_the_heights_below_A": 3.241, "vectors_A": [[-2.9926, 0.0, 0.0], [0.0, -14.0366, 0.0], [1.4963, 2.5521, 0.4512]], "atoms_A": [["Ti", 5.237, 13.476, 2.565], ["N", 5.237, 12.838, 6.174]]}, "atoms_between_A": [["N", 5.238, 11.563, 3.471], ["N", 8.229, 11.563, 3.471], ["Ti", 5.238, 4.55, 3.458], ["Ti", 2.244, 4.55, 3.458], ["N", 3.741, 0.079, 3.924], ["N", 0.748, 0.077, 3.923], ["Ti", 6.733, 7.096, 3.905], ["Ti", 3.741, 7.095, 3.902], ["N", 5.237, 2.629, 4.37], ["N", 2.245, 2.629, 4.37], ["Ti", 2.247, 9.646, 4.361], ["Ti", 5.235, 9.646, 4.361], ["N", 6.733, 5.176, 4.815], ["N", 3.741, 5.179, 4.813], ["Ti", 3.741, 12.2, 4.823], ["Ti", 6.733, 12.201, 4.829], ["N", 2.241, 7.731, 5.261], ["N", 5.241, 7.731, 5.261], ["Ti", 2.244, 0.712, 5.294], ["Ti", 5.237, 0.712, 5.294], ["N", 3.741, 10.294, 5.728], ["N", 6.733, 10.291, 5.725], ["Ti", 3.741, 3.259, 5.722], ["Ti", 0.748, 3.259, 5.726], ["N", 5.238, 12.835, 6.188], ["N", 8.229, 12.835, 6.188], ["Ti", 5.236, 5.813, 6.164], ["Ti", 2.246, 5.813, 6.164], ["Ti", 3.741, 8.37, 6.6], ["N", 0.748, 1.343, 6.63], ["N", 3.741, 1.344, 6.633], ["Ti", 6.733, 8.382, 6.635], ["N", 2.244, 3.912, 7.075], ["N", 5.238, 3.912, 7.075], ["Ti", 5.233, 10.934, 7.085], ["Ti", 8.233, 10.934, 7.085], ["N", 6.733, 6.452, 7.509], ["N", 3.741, 6.454, 7.513], ["Ti", 3.741, 13.459, 7.542], ["Ti", 6.733, 13.467, 7.553], ["Ti", 5.243, 2.001, 7.95], ["Ti", 2.239, 2.001, 7.95], ["N", 5.253, 9.01, 7.955], ["N", 2.229, 9.01, 7.955], ["Ti", 6.733, 4.561, 8.437], ["Ti", 3.741, 4.544, 8.441], ["N", 6.733, 11.59, 8.465], ["N", 3.741, 11.586, 8.466], ["Ti", 5.241, 7.083, 8.87], ["Ti", 2.24, 7.082, 8.87], ["N", 2.245, 0.066, 8.904], ["N", 5.237, 0.066, 8.904], ["Ti", 3.741, 9.639, 9.214], ["N", 3.741, 2.639, 9.292], ["N", 0.748, 2.626, 9.298], ["Ti", 6.733, 9.709, 9.344], ["N", 5.237, 5.209, 9.803], ["N", 2.244, 5.209, 9.803], ["Ti", 5.277, 12.19, 9.922], ["Ti", 8.19, 12.19, 9.922], ["N", 6.733, 7.687, 10.175], ["N", 3.741, 7.696, 10.181], ["Ti", 3.741, 0.742, 10.239], ["Ti", 0.748, 0.661, 10.268], ["N", 5.183, 10.282, 10.642], ["N", 2.298, 10.282, 10.642], ["Ti", 5.241, 3.324, 10.662], ["Ti", 2.241, 3.324, 10.662], ["N", 6.733, 12.909, 11.22], ["Ti", 3.741, 5.738, 11.242], ["Ti", 6.733, 5.746, 11.249], ["N", 3.741, 12.837, 11.294], ["Ti", 2.231, 8.412, 11.412], ["Ti", 5.251, 8.412, 11.412], ["N", 5.242, 1.377, 11.478], ["N", 2.24, 1.377, 11.478], ["Ti", 3.741, 10.802, 11.886], ["N", 3.741, 3.915, 11.96], ["N", 6.733, 3.919, 11.972], ["N", 3.741, 8.969, 12.706], ["N", 2.248, 6.421, 12.714], ["N", 5.234, 6.421, 12.714], ["N", 6.733, 8.921, 12.72], ["Ti", 5.244, 13.548, 12.715], ["Ti", 8.223, 13.548, 12.715], ["Ti", 3.741, 2.079, 12.731], ["Ti", 0.748, 2.083, 12.731], ["Ti", 6.733, 10.692, 13.587], ["Ti", 2.266, 8.273, 13.97], ["Ti", 5.216, 8.273, 13.971], ["N", 5.232, 1.289, 13.977], ["N", 2.249, 1.289, 13.977], ["Ti", 3.741, 5.697, 14.09], ["Ti", 6.733, 5.67, 14.093], ["N", 6.733, 12.733, 14.126], ["N", 3.741, 12.789, 14.184], ["N", 2.183, 10.145, 14.807], ["N", 5.299, 10.145, 14.807], ["Ti", 5.234, 3.097, 15.002], ["Ti", 2.247, 3.097, 15.002], ["N", 6.733, 7.518, 15.199], ["Ti", 3.741, 0.525, 15.19], ["N", 3.741, 7.511, 15.202], ["Ti", 0.748, 0.598, 15.207], ["Ti", 5.193, 12.063, 15.513], ["Ti", 8.274, 12.063, 15.513], ["N", 5.236, 5.024, 15.558], ["N", 2.246, 5.024, 15.558], ["Ti", 3.741, 9.562, 16.08], ["N", 3.741, 2.447, 16.2], ["Ti", 6.733, 9.495, 16.22], ["N", 0.748, 2.457, 16.205], ["Ti", 5.234, 6.862, 16.488], ["Ti", 2.248, 6.862, 16.488], ["N", 5.237, 13.944, 16.549], ["N", 8.229, 13.944, 16.549], ["N", 3.741, 11.429, 16.962], ["N", 6.733, 11.425, 16.966], ["Ti", 6.733, 4.41, 16.998], ["Ti", 3.741, 4.422, 17.001], ["N", 5.223, 8.841, 17.457], ["N", 2.258, 8.841, 17.457], ["Ti", 5.235, 1.844, 17.518], ["Ti", 2.247, 1.844, 17.518], ["N", 6.733, 6.312, 17.903], ["N", 3.741, 6.311, 17.904], ["Ti", 3.741, 13.291, 17.884], ["Ti", 6.733, 13.28, 17.902], ["Ti", 5.238, 10.785, 18.352], ["Ti", 8.228, 10.785, 18.352], ["N", 2.245, 3.763, 18.383], ["N", 5.237, 3.763, 18.383], ["Ti", 3.741, 8.237, 18.775], ["Ti", 6.733, 8.217, 18.816], ["N", 0.748, 1.178, 18.831], ["N", 3.741, 1.179, 18.835], ["N", 5.236, 12.679, 19.254], ["N", 8.231, 12.679, 19.254], ["Ti", 2.244, 5.659, 19.261], ["Ti", 5.238, 5.659, 19.261], ["N", 3.741, 10.126, 19.704], ["N", 6.733, 10.129, 19.701], ["Ti", 0.748, 3.11, 19.739], ["Ti", 3.741, 3.112, 19.737], ["N", 2.247, 7.572, 20.16], ["N", 5.234, 7.572, 20.16], ["Ti", 5.237, 0.546, 20.172], ["Ti", 2.245, 0.546, 20.172], ["N", 6.733, 5.031, 20.617], ["N", 3.741, 5.028, 20.616], ["Ti", 6.733, 12.033, 20.607], ["Ti", 3.741, 12.03, 20.595], ["N", 5.237, 2.471, 21.073], ["N", 2.244, 2.471, 21.073], ["Ti", 5.239, 9.48, 21.07], ["Ti", 2.242, 9.48, 21.07], ["N", 6.733, 13.949, 21.521], ["N", 3.741, 13.949, 21.519], ["Ti", 3.741, 6.94, 21.525], ["Ti", 6.733, 6.939, 21.533], ["N", 5.236, 11.403, 21.966], ["N", 8.231, 11.403, 21.966], ["Ti", 2.245, 4.395, 21.975], ["Ti", 5.237, 4.395, 21.975]], "upper_crystal": {"fills_the_heights_above_A": 22.196, "vectors_A": [[2.9926, 0.0, 0.0], [0.0, 14.0366, 0.0], [-1.4963, -2.5521, 0.4512]], "atoms_A": [["Ti", 3.741, 0.561, 15.203], ["N", 3.741, 1.199, 18.812]]}}, "notes_on_the_results": {"doubts": ["In the transmission's longer slab r²SCAN leaves a force of 0.18 eV/Å on a relaxed atom."]}, "run_times": ["r²SCAN relaxation between two leads, in our DFT code (292 atoms): 43 s on one H100.", "r²SCAN transmission in our DFT code (428 atoms): 784 s on one H100.", "PBEsol transmission in our DFT code (428 atoms): 762 s on one H100.", "LAK transmission in our DFT code (428 atoms): 887 s on one H100."]}